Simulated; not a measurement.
{"formula": "BaGe(SO4)2", "space_group": "R-3m", "property": "lattice thermal conductivity", "of": {"temperature_K": 300}, "method": {"name": "harmonic phonons by finite displacements in r²SCAN", "program": "Our DFT code for the forces and phonopy 4.13 for the interpolation, with our own scripts for the force constants and sums", "known_error": "In our tests of r²SCAN, 11 of 136 crystals with a measured structure had an imaginary mode, and in 7 crystals whose lowest mode was at 20i to 73i cm⁻¹, VASP's lay within 9 cm⁻¹ of it."}, "notes": ["Wavevectors q are in the reciprocal axes of the conventional cell.", "The remaining notes are on the crystal's structure and ground state.", "The gap in r²SCAN is typically 20 to 30% too narrow, by our tests."], "structure": {"cell": {"a": 5.356, "c": 18.78}, "sites": [["Ba", "3a", 0, 0, 0], ["Ge", "3b", 0, 0, 0.5], ["S", "6c", 0, 0, 0.2278], ["O", "6c", 0, 0, 0.1501], ["O", "18h", 0.1504, 0.8496, 0.256]], "relaxed_in": "r²SCAN", "starting_structure": "a calculated one from the Alexandria database"}, "values": {"conductivity_W_per_m_K": null}, "ground_state": {"method": "r²SCAN", "program": "our DFT code", "energy_above_hull_meV_per_atom": 104, "magnetic_order": "none"}, "notes_on_the_results": {"notes": ["No conductivity was calculated, since the Boltzmann equation needs every phonon to be real.", "There are imaginary modes at 2 of the 4 wavevectors that were calculated. The lowest calculated mode is 155i cm⁻¹ at q = (0, 1/2, 1). It has 55% of its kinetic energy on Ge and 42% on O. So the crystal would distort at 0 K, unless zero-point motion prevents it. Heat can make such a structure stable, which harmonic phonons can't show."]}, "run_times": {"this_property": ["Our DFT code, r²SCAN single point, 13 runs (12 atoms, 128 k-points): 8 to 25 s each on 4 vCPUs (Intel Xeon), summing to 4.5 min.", "Our DFT code, r²SCAN single point, 29 runs (24 atoms, 64 k-points): 7 to 16 s each on 16 vCPUs, summing to 5.0 min.", "Our DFT code, r²SCAN DFPT permittivity and Born charges with their ground state (12 atoms, 108 k-points, further k-points of its own for the field's response): 8 s on 16 vCPUs (AMD EPYC).", "phonopy, phonon spectrum and thermal properties from given force constants (12 atoms): 4 s on 4 vCPUs (AMD EPYC).", "phonopy, phonon density of states from given force constants (12 atoms): 3 s on 4 vCPUs (AMD EPYC).", "Together these used 1.7 vCPU-hours."]}}